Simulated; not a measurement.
{"title": "The binding of Al–Ti pairs in Cu", "host": {"structure": "face-centred cubic", "space_group": "Fm-3m (225)", "sites_in_the_supercell": 108, "its_shortest_side_Å": 10.7}, "method": "Plane-wave PAW DFT in VASP 6.6.1, at 0 K and with no zero-point energy, in one periodic supercell of the ideal crystal. The learned potential PET-MAD proposed starts, and r²SCAN relaxed them. PBEsol and RPBE are single points on those structures, scaled to each one's own volume, and might themselves prefer others. All three share r²SCAN's corrections for a denser k-mesh and for elastic images. Relaxations were at a fixed lattice, at 420 eV on a 2×2×2 shifted mesh. The pairs' began shaken, and any symmetry that they nearly ended with was then made exact. The guests' values are from final single points at 500 eV, on a 4×4×4 shifted mesh, with Gaussian smearing of 0.2 eV extrapolated to none. The denser mesh is 6×6×6 shifted, with r²SCAN's density held, so VASP warns of its stress and forces, which aren't used. The potential relaxed 16 placings of the pair, and r²SCAN 3 of those: the nearest few, and the potential's lowest. So a lower form, or a bound one further apart, can have been missed. Alone, Ti was relaxed with spin. No lone moment over 0.15 μB lasted, and the pairs ran without spin. A run with spin began with a few cycles of PBEsol+U, which aren't meant to converge, so that its moments started full. No value has a U.", "definitions": "A binding energy is the total energy of the two lone guests' cells, less that of the pair's cell and the perfect one, so it's positive where they attract. It's corrected for each cell's elastic energy with its periodic images, by point dipoles in an anisotropic continuum, from r²SCAN's stresses and stiffness in all three methods. Each guest is on the site that r²SCAN found lowest for it alone, of those listed as tried, and may shift in a pair. Only the lowest place of each sort is given, and another, such as a second kind of void, can lie within 0.03 eV. The host lacks only the atoms that the guests replace. No further vacancy, antisite or third guest takes part, and nothing precipitates, though any of those may lie far lower. Spins are collinear, with no spin–orbit coupling. A relaxation volume is that by which the free crystal would swell, and a moment is that in the atom's own sphere. A guest's neighbours are the host's atoms up to 0.35 Å beyond its nearest. A lone guest's offset of under 0.1 Å from its site may only be left from a shaken start.", "lab_check": "Pairs of two substitutional guests narrowly missed one of our marks against measurements. For five first-neighbour pairs of In in Cu and Ag, measured by perturbed angular correlation (tabulated by Baumvol et al., Phys. Rev. B 22, 5115), r²SCAN's mean error is 0.032 eV, or 29% of their mean binding, where the mark was 30%. But its mean error in their differences is 78% of the mean difference, where the mark was 70%. The sign is right in those five, and in five of six others of In in Ag (measured by Sternik and Królas). The sixth, In–Mn, attracts in the lab, while r²SCAN finds next to no binding. No other host, and no non-metal guest, was checked.", "known_errors": "The cell's size is probably the largest error. Going from 108 to 256 atoms moved r²SCAN's binding energy of the closest pair by 0.004 eV (2%) for Al–Al in Cu and 0.005 (10%) for Cu–Cu in Al, but by 0.08 (48%) for Ti–O in Al, whose greatest fell by 0.06 (60%). So one of under about 0.1 eV may be the cell's, even where the methods agree. Relaxing at the coarser settings can leave 0.02 eV, which is 20% of a weak binding of 0.1 eV. In five cases, denser meshes moved r²SCAN's by up to 0.024 eV (at most 14% of a case's largest), and the other two methods', with the shared correction, by up to 0.04 (at most 42%). In two, a higher cutoff with harder datasets moved them by up to 0.008 eV (5%). Those tests moved a lone guest's relaxation volume by up to 1.3 Å³ (20%). A harder search with the same potential, from another seed, found no lower pair in 6 of 6 cases. All these tests were in Al or Cu, but for one of the self-consistent mesh in Mo. Halving the smearing moves a binding energy by 0.005 eV on average (5% of a weak one), and by up to 0.025. No second code has repeated these values.", "host's_volume_per_atom_Å³": {"r²SCAN": 11.39, "PBEsol": 11.31, "RPBE": 12.41}, "lone_guests_in_r²SCAN": {"Al": {"site": "in place of Cu", "neighbours_Å": "12 Cu at 2.54", "off_its_site_Å": 0.0, "Bader_charge": 1.76, "relaxation_volume_Å³": 2.5, "principal_elastic_dipoles_eV": [2.5, 2.5, 2.5]}, "Ti": {"site": "in place of Cu", "neighbours_Å": "12 Cu at 2.57", "off_its_site_Å": 0.0, "Bader_charge": 1.39, "moment_μB": 0.0, "relaxation_volume_Å³": 5.2, "principal_elastic_dipoles_eV": [5.3, 5.3, 5.3]}}, "pairs": [{"distance_Å": 2.72, "binding_energy_eV": {"r²SCAN": -0.126, "PBEsol": -0.146, "RPBE": -0.071}, "of_which_the_corrections_eV": {"for_images": 0.008, "to_the_densest_mesh": 0.022}, "r²SCAN": {"their_sites'_distance_Å": 2.53, "shared_neighbours": 4, "change_in_relaxation_volume_Å³": 0.6, "host's_largest_move_Å": 0.08, "Al": {"neighbours_Å": "1 Cu at 2.47, 4 Cu at 2.52, 2 Cu at 2.54, 4 Cu at 2.60", "off_its_site_Å": 0.1, "Bader_charge": 1.58}, "Ti": {"neighbours_Å": "1 Cu at 2.52, 4 Cu at 2.55, 2 Cu at 2.57, 4 Cu at 2.60", "off_its_site_Å": 0.09, "Bader_charge": 1.34}}}, {"distance_Å": 3.55, "binding_energy_eV": {"r²SCAN": 0.046, "PBEsol": 0.03, "RPBE": 0.046}, "of_which_the_corrections_eV": {"for_images": 0.005, "to_the_densest_mesh": 0.017}, "r²SCAN": {"their_sites'_distance_Å": 3.57, "shared_neighbours": 4, "change_in_relaxation_volume_Å³": 0.0, "host's_largest_move_Å": 0.05, "Al": {"neighbours_Å": "4 Cu at 2.54, 4 Cu at 2.55, 4 Cu at 2.56", "off_its_site_Å": 0.01, "Bader_charge": 1.76}, "Ti": {"neighbours_Å": "12 Cu at 2.57", "off_its_site_Å": 0.01, "Bader_charge": 1.39}}}, {"distance_Å": 4.41, "binding_energy_eV": {"r²SCAN": 0.004, "PBEsol": 0.003, "RPBE": 0.018}, "of_which_the_corrections_eV": {"for_images": 0.005, "to_the_densest_mesh": 0.011}, "r²SCAN": {"their_sites'_distance_Å": 4.37, "shared_neighbours": 2, "host's_largest_move_Å": 0.05, "Al": {"neighbours_Å": "3 Cu at 2.53, 4 Cu at 2.54, 5 Cu at 2.55", "off_its_site_Å": 0.02, "Bader_charge": 1.76}, "Ti": {"neighbours_Å": "3 Cu at 2.56, 6 Cu at 2.57, 3 Cu at 2.58", "off_its_site_Å": 0.02, "Bader_charge": 1.38}}}], "greatest_binding_energy_of_these_eV": {"r²SCAN": 0.046, "PBEsol": 0.03, "RPBE": 0.046}, "the_methods'_agreement": {"the_closest_form": "repels in r²SCAN, PBEsol and RPBE", "each_method's_lowest_form": "attracts in r²SCAN, PBEsol and RPBE", "methods_that_prefer_another_form_than_r²SCAN's_by_over_0.02_eV": "none"}, "pairing_constant": {"about": "The number of pairs over the product of the lone guests' numbers, all three counted per host atom, in a dilute solution at equilibrium. It's summed over the listed forms that bind, each by its number of orientations, and has no vibrational or magnetic entropy, so it's good only to an order of magnitude at best. It's less sure where a lone guest rattles on its site, as F does in Cu, whose 24 orientations could as well count as one. The guests may not move fast enough to reach it.", "log10_at_100_°C": {"r²SCAN": 1.7, "PBEsol": 1.6, "RPBE": 1.8}, "log10_at_400_°C": {"r²SCAN": 1.6, "PBEsol": 1.5, "RPBE": 1.7}}, "atoms_near_r²SCAN's_lowest_pair_Å": "Al 0.00 0.00 0.00; Ti -3.55 0.00 0.00; Cu -1.75 1.84 0.00; Cu -1.75 0.00 1.84; Cu -1.75 -1.84 0.00; Cu -1.75 0.00 -1.84; Cu 1.81 1.80 0.00; Cu 1.81 0.00 1.80; Cu 1.81 -1.80 0.00; Cu 1.81 0.00 -1.80; Cu 0.02 1.81 1.81; Cu 0.02 -1.81 1.81; Cu 0.02 1.81 -1.81; Cu 0.02 -1.81 -1.81; Cu -3.56 1.82 1.82; Cu -3.56 -1.82 1.82; Cu -3.56 1.82 -1.82; Cu -3.56 -1.82 -1.82; Cu -5.37 1.82 0.00; Cu -5.37 0.00 1.82; Cu -5.37 -1.82 0.00; Cu -5.37 0.00 -1.82", "run_times": ["a reference's energy against its size, by r²SCAN in VASP (1 atoms): 138 s on 32 vCPUs (AMD EPYC).", "a reference's energy against its size, by PBEsol in VASP (1 atoms): 50 s on 32 vCPUs (AMD EPYC).", "a reference's energy against its size, by RPBE in VASP (1 atoms): 55 s on 32 vCPUs (AMD EPYC).", "a relaxation by r²SCAN at the quick settings, in VASP, 6 runs (108 atoms): 539 to 2,123 s each on 32 vCPUs (AMD EPYC).", "the strained host, for its stiffness, by r²SCAN in VASP, 6 runs (1 atoms): 391 to 592 s each on 32 vCPUs (AMD EPYC).", "tests of the perfect cell for a distortion and a moment, by r²SCAN in VASP (108 atoms): 4,659 s on 32 vCPUs (AMD EPYC).", "a single point by r²SCAN at the final settings, and on a denser mesh with its density held, in VASP, 6 runs (108 atoms): 1,331 to 9,893 s each on 32 vCPUs (AMD EPYC, Intel Xeon).", "a search with the learned potential PET-MAD, 3 runs: 52 to 57 s each on 8 vCPUs (AMD EPYC).", "a single point by PBEsol at the final settings, in VASP, 6 runs (108 atoms): 366 to 3,071 s each on 32 vCPUs (AMD EPYC, Intel Xeon).", "a single point by RPBE at the final settings, in VASP, 6 runs (108 atoms): 449 to 2,019 s each on 32 vCPUs (AMD EPYC, Intel Xeon)."]}